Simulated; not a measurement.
{"formula": "Na4Ba3As4", "space_group": "Immm", "property": "refractive index and optical absorption", "method": {"name": "r²SCAN+rVV10 by independent particles, moved to HSE06's gap, without excitons, local fields, phonons or spin–orbit coupling", "program": "dft", "known_error": "In our tests on 54 crystals with direct gaps over 1.2 eV, it missed the refractive index measured below the gap by 3% on average, while Abbe numbers were about a quarter too high, and absorption near the edge was often only half the measured."}, "notes": ["Local fields, which are strong in a molecule or a molecular ion, would lower the index most along its bonds, and can halve the birefringence.", "Coordinates of k are in the reciprocal axes of the conventional cell."], "caution": "Some of these results are doubtful; see the notes after them.", "values": {"refractive_index_at_long_wavelengths": 2.84, "electronic_permittivity": 8.07, "refractive_index_at_589_nm": 3.3, "refractive_index_at_589_nm_by_polarisation": {"along a": 3.33, "along b": 3.35, "along c": 3.22}, "birefringence_at_long_wavelengths": 0.171, "birefringence_at_589_nm": 0.128, "abbe_number": null, "onset_of_direct_absorption_at_1_per_μm_eV": 0.84, "onset_above_band_gap_eV": 0.3, "onset_of_direct_absorption_at_10_per_μm_eV": 2.54, "direct_absorption_at_589_nm_per_μm": 6.1, "efficiency_of_an_ideal_solar_cell_0.5_μm_thick_by_direct_absorption_percent": 11.2}, "structure": {"cell": {"a": 4.912, "b": 7.613, "c": 16.196}, "sites": [["Na", "8l", 0, 0.2997, 0.3244], ["Ba", "2a", 0, 0, 0], ["Ba", "4j", 0.5, 0, 0.3727], ["As", "4h", 0, 0.1647, 0.5], ["As", "4i", 0, 0, 0.2086]], "relaxed_in": "r²SCAN+rVV10", "starting_structure": "a calculated one, made by putting other elements into a structure from the Materials Project or the Crystallography Open Database and relaxing it with the learned potential PET-OMat"}, "ground_state": {"method": "r²SCAN+rVV10", "program": "dft", "energy_above_hull_meV_per_atom": 0, "magnetic_order": "none"}, "notes_on_the_results": {"notes": ["Every transition is moved up by 0.37 eV, which makes the least direct gap 0.76 eV, as in HSE06. The band gap in HSE06 is 0.54 eV, and without phonons nothing is absorbed between the two.", "The transition across r²SCAN+rVV10's least direct gap, at a point near k = (0, 0.47, 0), is weak: its Kane energy 2|p|²/m is 0.04 eV, as a mean over polarisations (0.00 along a, 0.00 along b and 0.11 along c). The first transition at that point whose mean Kane energy is 1 eV or more lies 1.94 eV higher.", "The polarisations' onsets lie close together: their spread, from where one reaches 1 per μm to where all do, is 0.04 eV.", "Up to 8 eV, the mean ε₂, smoothed by 0.1 eV, has peaks of 0.56 at 0.9 eV and 13 at 3.6 eV.", "Light of 589 nm lies above the direct gap, so the index there is the real part of a complex one, which we haven't tested and which can change fast with the wavelength. The mean index rises by 0.4187 from 656 to 486 nm, for an Abbe number of 5.5, which doesn't count, since the crystal absorbs at or near those wavelengths.", "Sunlight (AM1.5G) offers 65.2 mA/cm² above the band gap of 0.54 eV, of which a film 500 nm thick on a mirror, with no reflection at its front, absorbs 45.0 by direct transitions. With only the radiative loss of a perfect absorber with that gap, a film's efficiency would be 11.2%.", "The onsets share the error of HSE06's gap. In our tests on 27 semiconductors to which it gave under 1 eV, HSE06 missed the measured gap by 0.2 eV on average.", "The remaining notes are on the crystal's structure and ground state.", "In r²SCAN+rVV10, a gap as narrow as this crystal's is often half the real one, or less."]}, "run_times": {"this_property": ["HSE06 single point with band energies, 3 runs (11 atoms, 48 k-points): from 28 s (bands at 2 k-points) to 45 s (bands at 11 k-points) on 16 vCPUs, summing to 2.0 min.", "r²SCAN+rVV10 single point with independent-particle optics (11 atoms, 135 k-points, 133 bands, k·p interpolation between the k-points): 2.4 min on 4 vCPUs (Intel Xeon).", "r²SCAN+rVV10 single point with independent-particle optics (11 atoms, 135 k-points, 1 k-point for the optics, 30 empty bands): 73 s on 4 vCPUs (Intel Xeon).", "Together these used 46 vCPU-minutes."]}}